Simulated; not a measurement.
{"formula": "YCd3", "space_group": "Fm-3m", "property": "relaxed structure and formation energy", "method": {"name": "r²SCAN", "program": "dft", "known_error": "On alloys and other crystals with few anions or none in our tests, it missed measured formation enthalpies by 0.05 eV per atom and volumes by 1.5% on average. Its competing phases and elements may have used one too. Put on one zero, their energies agreed within 0.13 meV per atom in nine of ten, but about one magnetic run in fifty ended in another state."}, "notes": ["A learned potential took the relaxation's first steps, and DFT finished it. No distortion of lower symmetry was looked for, except any that an order of spins or orbitals brings, so the crystal may be unstable against one.", "The hull is built from a list of measured and predicted phases of these elements, in the same method. Most of those were relaxed by a learned potential and then loosely by DFT, which in a few left the potential's cell as it was.", "In our tests the cohesive energies of 22 transition metals missed by 0.4 eV per atom on average, and a compound carries its elements' errors in proportion.", "The states at the Fermi level are averaged over about 0.1 eV.", "A label such as Cd1 counts that element's sites, in the structure's order.", "The formation energy is relative to hcp Y (ferromagnetic in r²SCAN, unlike the real metal; the moments lower it by about 40 meV per atom) and hcp Cd.", "A real form can lie above another if it is made at high pressure or temperature. DFT can also misrank two forms, as r²SCAN puts rutile above anatase, and hcp Co above bcc."], "values": {"formation_energy_eV_per_atom": -0.306, "energy_above_hull_meV_per_atom": 22, "cohesive_energy_eV_per_atom": 2.14, "band_gap_eV": 0.0, "states_at_fermi_level_per_eV_per_atom": 0.31, "unenhanced_sommerfeld_coefficient_mJ_per_K2_per_mol_of_atoms": 0.73, "density_g_per_cm3": 7.81, "volume_Å3_per_atom": 22.66, "magnetic_order": "none", "dimensions_of_bonding": 3, "is_polar": false, "nearest_neighbours_Å": {"Cd–Cd": 3.09, "Y–Cd": 3.09}, "neighbours": {"Y": "14 Cd (8 at 3.09 and 6 at 3.57 Å)", "Cd1": "8 Cd at 3.09 Å and 6 Y at 3.57 Å", "Cd2": "4 Y at 3.09 Å and 10 Cd (4 at 3.09 and 6 at 3.57 Å)"}, "lowest_mixture_of_other_formulas": [{"formula": "YCd5", "space_group": "C2/m", "share_of_atoms": 0.5, "formation_energy_eV_per_atom": -0.233, "structure_is_from": "Alexandria"}, {"formula": "YCd2", "space_group": "P6/mmm", "share_of_atoms": 0.5, "formation_energy_eV_per_atom": -0.384, "structure_is_from": "the Materials Project"}], "energy_above_that_mixture_meV_per_atom": 2}, "measured": ["Measured: volume 25.45 Å³/atom (diffraction)."], "structure": {"cell": {"a": 7.13}, "sites": [["Y", "4a", 0, 0, 0], ["Cd", "4b", 0.5, 0.5, 0.5], ["Cd", "8c", 0.25, 0.25, 0.25]], "relaxed_in": "r²SCAN", "before_relaxation": {"source": "a calculated one from the Materials Project", "space_group": "Fm-3m", "cell": {"a": 7.136}, "sites": [["Y", "4a", 0, 0, 0], ["Cd", "4b", 0.5, 0.5, 0.5], ["Cd", "8c", 0.25, 0.25, 0.25]]}}, "notes_on_the_results": {"notes": ["The crystal lies 22 meV per atom above another structure of this formula, a measured one (COD 1524117) in space group Cmcm. That structure has a formation energy of −0.329 eV per atom and 23.3 Å³ per atom, and is listed with 8 atoms in its primitive cell. On its own mesh of k-points, that structure's gap is zero in r²SCAN.", "The relaxed crystal is itself among the listed phases, one from the Materials Project, and the Materials Project or the COD lists a sample in its space group.", "No lower state came from starting with parallel or opposed spins."]}, "run_times": {"relaxation_and_ground_state": ["r²SCAN single point, 9 runs: from 6 s (4 atoms, 7×7×7 k-mesh, light settings) to 14 s (8 atoms, 256 k-points, spin-polarised, light settings) on 4 vCPUs (AMD EPYC), summing to 78 s.", "r²SCAN relaxation, 2 runs (4 atoms, 4 steps): 9 s (432 k-points) and 15 s (13×13×13 k-mesh) on 4 vCPUs (AMD EPYC).", "r²SCAN single point with band energies (4 atoms, 8×8×8 k-mesh, bands at 96 k-points): 11 s on 4 vCPUs (AMD EPYC).", "Together these used 7.5 vCPU-minutes."]}}